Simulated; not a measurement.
{"formula": "ScFeB4", "space_group": "Pbam", "property": "plasma frequency and Fermi velocity", "method": {"name": "r²SCAN", "program": "The DFT code and BoltzTraP2 26.3.1", "known_error": "In our tests on 28 metals, its plasma frequencies missed the measured ones by 13% in the median and were mostly too high, most of all in the magnets Fe and FeSn, at 1.7 and 2.6 times the measured."}, "notes": ["BoltzTraP2 interpolated the bands from 1200 irreducible k-points. The sums over the Fermi surface are at 300 K, without spin–orbit coupling. The plasma frequency is Drude's, unscreened. All electrons are taken to have one mean free path λ, which isn't calculated. Correlations that make electrons heavier are left out."], "values": {"plasma_frequency_eV": 2.66, "rms_fermi_velocity_1e5_m_per_s": 3.19, "resistivity_times_mean_free_path_1e-16_ohm_m2": 24.5, "lowest_plasma_frequency_eV": 2.51, "highest_plasma_frequency_eV": 2.79, "resistivity_times_mean_free_path_along_best_axis_1e-16_ohm_m2": 23.3, "resistivity_times_mean_free_path_along_worst_axis_1e-16_ohm_m2": 26.7}, "structure": {"cell": {"a": 5.748, "b": 11.096, "c": 3.22}, "sites": [["Sc", "4g", 0.1286, 0.1499, 0], ["Fe", "4g", 0.1345, 0.4108, 0], ["B", "4h", 0.0226, 0.6932, 0.5], ["B", "4h", 0.1136, 0.5477, 0.5], ["B", "4h", 0.1356, 0.969, 0.5], ["B", "4h", 0.2118, 0.8148, 0.5]], "relaxed_in": "r²SCAN", "starting_structure": "a calculated one from the Materials Project"}, "ground_state": {"method": "r²SCAN", "program": "dft", "energy_above_hull_meV_per_atom": 0, "magnetic_order": "none"}, "notes_on_the_results": {"notes": ["The plasma frequency is 2.79 eV along b, 2.67 along a and 2.51 along c, with a root mean square of 2.66.", "The resistivity times λ is 23.3 × 10⁻¹⁶ Ω m² along b, 23.8 along a and 26.7 along c, with a harmonic mean of 24.5."]}, "run_times": {"this_property": ["r²SCAN single point with band energies, 7 runs (24 atoms, 216 k-points): from 12 s (bands at 78 k-points) to 45 s (bands at 1,200 k-points) on 16 vCPUs (AMD EPYC), summing to 2.7 min.", "BoltzTraP2, band interpolation and Boltzmann transport, 4 runs (24 atoms, 8 bands): from 4 s (78 irreducible k-points) to 10 s (1,200 irreducible k-points) on 4 vCPUs (AMD EPYC), summing to 23 s.", "Together these used 45 vCPU-minutes."]}}